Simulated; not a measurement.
{"subject": "ZnO with I on 6.25% of the O sites (2.6×10²¹ cm⁻³)", "series": ["Dopants on 6.25% of the O sites of ZnO (2.6×10²¹ cm⁻³)", "I on O in ZnO"], "host": {"name": "ZnO", "space_group": "P6_3mc", "conventional_vectors_ang": {"a": [3.235, 0.0, 0.0], "b": [-1.618, 2.802, 0.0], "c": [0.0, 0.0, 5.212]}, "about": "Its lattice was relaxed beforehand in our DFT code, with r²SCAN.", "conduction_edge_at": "Γ", "valence_edge_at": "Γ"}, "cell": {"about": "One neutral dopant in a periodic cell with the undoped lattice, so the dopants form an ordered array, all of them substitutional, with no pairs, clusters or compensating defects. It doesn't show whether so much can be dissolved, or how much of it would be active in a real sample. In particular, one neutral dopant can't form a negative DX centre by taking another's electron.", "formula": "Zn16O15I", "nearest_dopants_apart_ang": 6.5, "vectors_ang": [[6.471, 0.0, 0.0], [3.235, 5.604, 0.0], [0.0, 0.0, 10.423]]}, "structure": {"method": "r²SCAN in VASP 6.6.1 (our patched build), on a k-mesh of 4×4×4, shifted off Γ, with our own optimiser. PBEsol first relaxed 6 starts with no symmetry in a cell of 72 atoms: the dopant on its site, with its neighbours moved out or in, with a bond broken in either of two ways, and shaken. r²SCAN then relaxed the lowest few there, each with the symmetry that it nearly had, and the best once more with no symmetry and a bond stretched. The lowest, and up to three others that might be lower at this concentration, were then relaxed in this cell. A form with less symmetry is taken only if it's lower by about 0.03 eV. In r²SCAN, a dopant whose valence differs from the replaced atom's began with a moment, and unless one is given lost it, or was lower without it. A hybrid's own relaxation, which wasn't run, might trap a carrier that this leaves free.", "site": "O site, beside 4 Zn", "point_group": "3m", "keeps_the_site's_symmetry": true, "dopant's_move_ang": 0.23, "bonds_ang": ["Zn 2.485", "Zn 2.485", "Zn 2.485", "Zn 2.593"], "the_replaced_atom's_bonds_ang": ["Zn 1.971", "Zn 1.971", "Zn 1.971", "Zn 1.978"], "atoms_near_the_dopant_ang": ["I 0.000 0.000 0.000", "Zn -1.920 -1.109 1.122", "Zn 0.000 2.217 1.122", "Zn 1.920 -1.109 1.122", "Zn 0.000 0.000 -2.593", "O -1.684 -0.973 -2.514", "O 0.000 1.945 -2.514", "O 1.684 -0.973 -2.514"], "notes": ["The dopant's neighbours lie only 2.63 Å from the next dopant's, so this structure and its levels may be peculiar to this array."]}, "lattice_strain": {"method": "r²SCAN in VASP 6.6.1 (our patched build): the doped cell's stress, less the undoped cell's and corrected for the plane waves' cutoff and the forces left on its atoms, over the host's stiffness. This is the strain that would free the cell, to first order, averaged over the dopant's orientations. It includes the free carriers' own effect. The bands below are at the undoped lattice, and the gap's further change is the undoped host's under this strain, in r²SCAN.", "known_error": "Against measured lattices, for 17 dopants in Si, Ge, diamond, GaAs, GaSb and two oxides, the median error in the strain over the dopants' density was 0.25 Å³, or 9%, with every sign right, which passed our check. In those oxides, Nb's in SrTiO₃ was 1% too large, and Sn's in In₂O₃ 37% too small. It has no layered host.", "mean_linear_strain_percent": 2.175, "by_axis_percent": {"across c": 2.0, "along c": 2.525}, "linear_strain_over_the_dopants'_density_ang3": 8.22, "gap's_further_change_eV": -0.104}, "bands": {"method": "Each method is a self-consistent run in VASP 6.6.1 (our patched build) on the structure above, with a Gaussian smearing of 0.08 eV and no spin–orbit coupling. Our own script unfolds its orbitals by projecting them on the host's Bloch states. A doped cell's band edge is where most of the weight of the host's edge state has gone, so the dopant's own states may lie in the gap beyond it. Where the dopant splits degenerate states, an edge or valley is the mean of those that fold onto one k-point of the cell. Changes are from the same cell with no dopant, and an edge's own shift is against the mean potential at the cores of the host's atoms beyond the dopant's neighbours. A share on an atom is that of the weight within all the atoms' spheres. Carriers count as free where over half of their orbital (or 35%, if that gives a whole number of them) lies on the host's few states nearest the edge, or nearly all on its nearest dozen, and the edge itself holds some. Two filled orbitals that share one such state evenly count as one. The plane waves reach 430 eV, with the PAW files I_GW, O_GW and Zn_GW. The undoped host's Fermi surface for that many carriers comes from fine k-meshes of its primitive cell, in the same method, at 0 K, and gives the rigid bands' values. The unfolded band's shift and slope at one pair of k-points then give the values with the dopant, and those with the same carriers in a uniform background in its place. Those points lie away from the array's Bragg planes, on HSE06's surface for the nearest of 0.5, 1, 2 or 3 carriers in the cell. An ordered array also slows an orbital just by mixing in the host's states that it folds nearby, as a random alloy wouldn't. So the slope is divided by that which the same mixture of up to 14 of the nearest would have in the rigid bands. The Fermi level and the edges keep the array's repulsion between those states, except among nearly level ones, whose mean is taken. The optical mass is ne²/ε₀ωp², with ωp unscreened, so a measured plasma edge lies lower by about √ε∞. It has no enhancement by phonons. None of these functionals has the carriers' dynamical screening, which narrows a real doped crystal's gap, and only the hybrid has part of their exchange. The absorption edge is the lowest vertical transition that the carriers don't block, whether or not it's allowed, with no excitons or band tails. The band that holds no carriers is taken to shift as its edge does. The array folds host states near the conduction edge onto each other, and the dopant's self-consistent potential mixes them. The scattering potential is the root-mean-square matrix element between those that first become nearly level, about 1.05 eV from the edge and 0.60 Å⁻¹ apart, times the cell's volume. Where a second band is nearly level at the same wavevector, the mean includes the element with it too, which may be zero by symmetry. In the Born approximation the rate of scattering between them goes as its square. It isn't a mobility, and says nothing of scattering between other states. It's left out where the dopant mixes them strongly with further levels. Levels are from the doped cell's valence edge, and their ranges are over the k-points that were run. The dopant's own are the states with over a quarter of their weight on it, within the energies that were looked at. For these levels, an edge that isn't well defined is taken as the undoped cell's, aligned by the potential at the cores, or, in a cell with no free carriers or partly filled band, as its lowest empty level, if that is higher.", "known_error": "The masses missed our check against measured plasma energies: for 10 pairs of host and dopant, HSE06's median error was 32%, and the meta-GGAs' 19 to 34%. In HSE06, Mo in In₂O₃ got no mass, and counts as a miss. P in Ge was within 1%, Sn in In₂O₃ about 10% too light, C in GaAs 45% too heavy, and Nb in SrTiO₃ 65% too light. Two labs' masses for Al in ZnO themselves differ by a factor of 1.8. The rise of the absorption edge, or of the Fermi level over the valence edge, missed our check: for 10 donors in oxides and GaN, HSE06's was always above the measured one, by a median of 0.24 eV, or 82%, and the meta-GGAs' by 0.23 to 0.29 eV. It had the right order in 39 of the 41 pairs of one lab's samples that differ by over 0.05 eV. The gap's narrowing by carriers missed our check: for Si in β-Ga₂O₃ and Zn in GaAs, HSE06 gave only about 12% of that inferred from measurements, and the meta-GGAs about 5%. In our tests on F in ZnO and Al in Si, a cutoff of 620 eV with finer grids moved the meta-GGAs' change of gap, Fermi level and mass by at most 1%. For Al in 54 atoms of Si, a finer k-mesh moved HSE06's by 3%, 1% and under 1%. The array's shape matters. For 147 dopants in two shapes of cell, scaled to one concentration, r²SCAN's change of gap differed by a median of 0.012 eV (28% of it), and for one in ten by over 0.04 eV, or more than its own size. Between two shapes of cell, for 120 donors and acceptors in r²SCAN, the dopant's effect on the Fermi level differed by a median of 0.006 eV (2% of its depth), and for one in ten by over 0.04 eV (9%). Its effect on the mass differed by under 4% of the mass for nine in ten.", "HSE06, a screened hybrid": {"k_mesh": "3×3×3, through Γ", "spin": "It was run without spin.", "outcome": "Each dopant gives 1 free electron to the host's conduction band, or 2.6×10²¹ cm⁻³.", "undoped_gap_eV": 2.514, "conduction_edge": {"shift_eV": -0.275, "weight_kept_percent": 84, "on_the_dopant_percent": 1.9}, "valence_edge": {"note": "It isn't well defined, since the dopant spreads its weight over levels that lie well apart.", "split_between": [{"shift_eV": -0.11, "weight_percent": 41}, {"shift_eV": 0.317, "weight_percent": 35}]}, "free_electrons": {"with_the_dopant": {"fermi_level_above_the_conduction_edge_eV": 1.683, "optical_mass_in_electron_masses": 0.545, "unscreened_plasma_energy_eV": 2.59}, "undoped_in_a_uniform_background": {"gap_change_eV": -0.273, "fermi_level_above_the_conduction_edge_eV": 1.854, "absorption_edge's_rise_eV": 1.816, "optical_mass_in_electron_masses": 0.53, "unscreened_plasma_energy_eV": 2.62}, "undoped_with_rigid_bands": {"fermi_level_above_the_conduction_edge_eV": 1.76, "absorption_edge's_rise_eV": 1.995, "optical_mass_in_electron_masses": 0.55, "optical_mass_by_axis": {"across c": 0.557, "along c": 0.537}, "unscreened_plasma_energy_eV": 2.57, "states_at_the_fermi_level_per_eV_cm3": 3.1e+21}}, "band_at_the_fermi_surface": {"slope_over_the_undoped_band's": 1.01, "with_only_the_seven_nearest_put_down_to_the_array": 0.96, "with_the_array's_own_slowing": 0.83, "weight_kept_percent": 70, "on_the_dopant_percent": 1.9, "mostly_in_its_shell": "p", "on_the_replaced_atom_when_undoped_percent": 3.6}, "scattering_potential_for_electrons_eV_ang3": 140.0, "dopant's_own_levels": [{"shell": "p", "lies": "in the gap", "mean_eV": 0.13, "range_eV": [0.06, 0.32], "filled_percent": 100, "on_the_dopant_percent": 33}], "energies_looked_at_eV": [-1.3, 5.7], "notes": ["The dopant's effect on the Fermi level's depth is uncertain, as another method's note shows.", "The mass with the dopant is rough, and may change much with the cell, since the band keeps only 70% of its weight at the sampled k-points."]}, "r²SCAN, a meta-GGA": {"k_mesh": "6×6×6, shifted off Γ", "spin": "It was run without spin.", "outcome": "Each dopant gives 1 free electron to the host's conduction band, or 2.6×10²¹ cm⁻³.", "undoped_gap_eV": 1.232, "gap_change_eV": -0.137, "conduction_edge": {"shift_eV": -0.026, "weight_kept_percent": 85, "on_the_dopant_percent": 1.8}, "valence_edge": {"shift_eV": 0.111, "weight_kept_percent": 65, "on_the_dopant_percent": 16.0, "split_between": [{"shift_eV": -0.158, "weight_percent": 13}, {"shift_eV": 0.111, "weight_percent": 64}]}, "free_electrons": {"with_the_dopant": {"fermi_level_above_the_conduction_edge_eV": 1.632, "fermi_level_above_the_valence_edge_eV": 2.727, "absorption_edge's_rise_eV": 1.72, "optical_mass_in_electron_masses": 0.604, "unscreened_plasma_energy_eV": 2.46}, "undoped_in_a_uniform_background": {"gap_change_eV": -0.057, "fermi_level_above_the_conduction_edge_eV": 1.785, "absorption_edge's_rise_eV": 1.954, "optical_mass_in_electron_masses": 0.583, "unscreened_plasma_energy_eV": 2.5}, "undoped_with_rigid_bands": {"fermi_level_above_the_conduction_edge_eV": 1.769, "absorption_edge's_rise_eV": 1.994, "optical_mass_in_electron_masses": 0.584, "optical_mass_by_axis": {"across c": 0.592, "along c": 0.57}, "unscreened_plasma_energy_eV": 2.5, "states_at_the_fermi_level_per_eV_cm3": 3.3e+21}, "rigid_bands'_change_with_spin_orbit_coupling": {"fermi_level's_depth_eV": 0.0, "optical_mass_percent": 0}}, "band_at_the_fermi_surface": {"slope_over_the_undoped_band's": 0.97, "with_only_the_seven_nearest_put_down_to_the_array": 0.92, "with_the_array's_own_slowing": 0.81, "weight_kept_percent": 71, "on_the_dopant_percent": 1.8, "mostly_in_its_shell": "p", "on_the_replaced_atom_when_undoped_percent": 3.7}, "scattering_potential_for_electrons_eV_ang3": 100.0, "notes": ["The dopant's effect on the Fermi level's depth is uncertain. Against the uniform background it's -0.15 eV by the sampled k-points, but -0.10 eV by the two cells' own k-meshes, of a depth of 1.63 eV."]}, "TASK, a meta-GGA made for band gaps": {"k_mesh": "6×6×6, shifted off Γ", "spin": "It was run without spin.", "outcome": "Each dopant gives 1 free electron to the host's conduction band, or 2.6×10²¹ cm⁻³.", "undoped_gap_eV": 2.068, "gap_change_eV": -0.309, "conduction_edge": {"shift_eV": -0.19, "weight_kept_percent": 82, "on_the_dopant_percent": 1.5}, "valence_edge": {"shift_eV": 0.119, "weight_kept_percent": 65, "on_the_dopant_percent": 15.0, "split_between": [{"shift_eV": -0.175, "weight_percent": 13}, {"shift_eV": 0.119, "weight_percent": 65}]}, "free_electrons": {"with_the_dopant": {"fermi_level_above_the_conduction_edge_eV": 1.518, "fermi_level_above_the_valence_edge_eV": 3.278, "absorption_edge's_rise_eV": 1.441, "optical_mass_in_electron_masses": 0.591, "unscreened_plasma_energy_eV": 2.49}, "undoped_in_a_uniform_background": {"gap_change_eV": -0.145, "fermi_level_above_the_conduction_edge_eV": 1.741, "absorption_edge's_rise_eV": 1.827, "optical_mass_in_electron_masses": 0.556, "unscreened_plasma_energy_eV": 2.56}, "undoped_with_rigid_bands": {"fermi_level_above_the_conduction_edge_eV": 1.711, "absorption_edge's_rise_eV": 1.943, "optical_mass_in_electron_masses": 0.559, "optical_mass_by_axis": {"across c": 0.567, "along c": 0.545}, "unscreened_plasma_energy_eV": 2.55, "states_at_the_fermi_level_per_eV_cm3": 3.2e+21}}, "band_at_the_fermi_surface": {"slope_over_the_undoped_band's": 0.95, "with_only_the_seven_nearest_put_down_to_the_array": 0.89, "with_the_array's_own_slowing": 0.73, "weight_kept_percent": 63, "on_the_dopant_percent": 1.4, "mostly_in_its_shell": "p", "on_the_replaced_atom_when_undoped_percent": 3.6}, "scattering_potential_for_electrons_eV_ang3": 130.0, "notes": ["The dopant's effect on the Fermi level's depth is uncertain. Against the uniform background it's -0.22 eV by the sampled k-points, but -0.17 eV by the two cells' own k-meshes, of a depth of 1.52 eV.", "The mass with the dopant is rough, and may change much with the cell, since the band keeps only 63% of its weight at the sampled k-points."]}, "LAK, a meta-GGA made for gaps and bonding": {"k_mesh": "6×6×6, shifted off Γ", "spin": "It was run without spin.", "outcome": "Each dopant gives 1 free electron to the host's conduction band, or 2.6×10²¹ cm⁻³.", "undoped_gap_eV": 1.464, "gap_change_eV": -0.122, "conduction_edge": {"shift_eV": -0.015, "weight_kept_percent": 84, "on_the_dopant_percent": 1.7}, "valence_edge": {"shift_eV": 0.107, "weight_kept_percent": 65, "on_the_dopant_percent": 15.0, "split_between": [{"shift_eV": -0.164, "weight_percent": 12}, {"shift_eV": 0.107, "weight_percent": 64}]}, "free_electrons": {"with_the_dopant": {"fermi_level_above_the_conduction_edge_eV": 1.581, "fermi_level_above_the_valence_edge_eV": 2.924, "absorption_edge's_rise_eV": 1.683, "optical_mass_in_electron_masses": 0.601, "unscreened_plasma_energy_eV": 2.46}, "undoped_in_a_uniform_background": {"gap_change_eV": -0.026, "fermi_level_above_the_conduction_edge_eV": 1.746, "absorption_edge's_rise_eV": 1.945, "optical_mass_in_electron_masses": 0.578, "unscreened_plasma_energy_eV": 2.51}, "undoped_with_rigid_bands": {"fermi_level_above_the_conduction_edge_eV": 1.737, "absorption_edge's_rise_eV": 1.962, "optical_mass_in_electron_masses": 0.579, "optical_mass_by_axis": {"across c": 0.585, "along c": 0.567}, "unscreened_plasma_energy_eV": 2.51, "states_at_the_fermi_level_per_eV_cm3": 3.3e+21}}, "band_at_the_fermi_surface": {"slope_over_the_undoped_band's": 0.96, "with_only_the_seven_nearest_put_down_to_the_array": 0.92, "with_the_array's_own_slowing": 0.79, "weight_kept_percent": 69, "on_the_dopant_percent": 1.7, "mostly_in_its_shell": "p", "on_the_replaced_atom_when_undoped_percent": 3.5}, "scattering_potential_for_electrons_eV_ang3": 110.0, "notes": ["The dopant's effect on the Fermi level's depth is uncertain. Against the uniform background it's -0.17 eV by the sampled k-points, but -0.11 eV by the two cells' own k-meshes, of a depth of 1.58 eV.", "The mass with the dopant is rough, and may change much with the cell, since the band keeps only 69% of its weight at the sampled k-points."]}, "agreement": "The methods agree on the number of free carriers. At the undoped lattice the gap narrows in r²SCAN, TASK and LAK. Against the rigid bands', the optical mass changes by no more than 8% in HSE06, r²SCAN, TASK and LAK."}, "run_times": ["PBEsol relaxation of a doped cell in VASP, 6 runs (72 atoms): 659 to 1,255 s each on 8 vCPUs (AMD EPYC, Intel Xeon).", "r²SCAN relaxation of a doped cell in VASP, 2 runs (72 atoms): 1,349 to 6,005 s each on 32 vCPUs (AMD EPYC).", "r²SCAN relaxation of a doped cell in VASP (32 atoms): 572 s on 16 vCPUs (AMD EPYC).", "r²SCAN bands of the doped cell in VASP (32 atoms): 469 s on 16 vCPUs (Intel Xeon).", "r²SCAN stress of the doped cell in VASP (32 atoms): 1,141 s on 16 vCPUs (Intel Xeon).", "r²SCAN stress of the undoped cell in VASP (32 atoms): 1,227 s on 16 vCPUs (AMD EPYC).", "r²SCAN bands of the undoped cell in VASP (32 atoms): 494 s on 16 vCPUs (AMD EPYC).", "r²SCAN bands of the undoped cell with carriers in a uniform background in VASP (32 atoms): 445 s on 16 vCPUs (AMD EPYC).", "TASK bands of the doped cell in VASP (32 atoms): 919 s on 16 vCPUs (AMD EPYC).", "TASK bands of the undoped cell in VASP (32 atoms): 482 s on 16 vCPUs (AMD EPYC).", "TASK bands of the undoped cell with carriers in a uniform background in VASP (32 atoms): 405 s on 16 vCPUs (Intel Xeon).", "LAK bands of the doped cell in VASP (32 atoms): 653 s on 16 vCPUs (AMD EPYC).", "LAK bands of the undoped cell in VASP (32 atoms): 256 s on 16 vCPUs (AMD EPYC).", "LAK bands of the undoped cell with carriers in a uniform background in VASP (32 atoms): 278 s on 16 vCPUs (AMD EPYC).", "HSE06 bands of the doped cell in VASP (32 atoms): 2,826 s on 32 vCPUs (Intel Xeon).", "HSE06 bands of the undoped cell in VASP (32 atoms): 2,194 s on 32 vCPUs (Intel Xeon).", "HSE06 bands of the undoped cell with carriers in a uniform background in VASP (32 atoms): 1,983 s on 32 vCPUs (AMD EPYC)."]}